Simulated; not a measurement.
{"formula": "NaLu(SO4)2", "space_group": "P2_1/m", "property": "band gap", "method": {"name": "HSE06, without phonons or spin–orbit coupling, but for the values that name the coupling", "program": "dft"}, "notes": ["Coordinates of k are in the reciprocal axes of the conventional cell."], "values": {"band_gap_eV": 7.83, "gap_type": "indirect", "valence_top_at": "zone-boundary point k = (0.5, 0, 0)", "conduction_bottom_at": "Γ", "least_direct_gap_eV": 7.94, "least_direct_gap_at": "Γ", "band_gap_with_spin_orbit_eV": 7.83}, "structure": {"cell": {"a": 4.637, "b": 6.8, "c": 9.552, "beta": 97.32}, "sites": [["Na", "2e", 0.1222, 0.25, 0.3511], ["Lu", "2e", 0.1451, 0.25, 0.8216], ["S", "2e", 0.6383, 0.25, 0.072], ["S", "2e", 0.6598, 0.25, 0.5941], ["O", "2e", 0.3173, 0.25, 0.06], ["O", "2e", 0.3542, 0.25, 0.6256], ["O", "2e", 0.6617, 0.25, 0.4426], ["O", "2e", 0.709, 0.25, 0.9232], ["O", "4f", 0.1831, 0.5784, 0.3349], ["O", "4f", 0.2395, 0.5749, 0.8523]], "relaxed_in": "r²SCAN", "starting_structure": "a guess, made by putting other elements into another crystal's structure, and relaxing or resizing it with learned potentials"}, "ground_state": {"method": "r²SCAN", "program": "dft", "energy_above_hull_meV_per_atom": 0, "band_gap_eV": 6.63, "magnetic_order": "none"}, "notes_on_the_results": {"notes": ["Spin–orbit coupling doesn't change the gap in r²SCAN on this structure, and so is taken not to change HSE06's."], "on_the_method": {"known_error": "In our tests on 19 crystals other than halides to which it gave over 6 eV, HSE06 missed the measured gap, mostly an edge of absorption, by 0.65 eV on average, and was usually too narrow."}}, "run_times": {"this_property": ["HSE06 single point with band energies (24 atoms, 16 k-points, bands at 6 k-points): 24 s on 16 vCPUs (Intel Xeon).", "r²SCAN+SOC single point with band energies (24 atoms, 30 k-points, with a search for the band edges over many further k-points): 15 s on 16 vCPUs (AMD EPYC).", "Together these used 10 vCPU-minutes.", "Of these, the runs added for a study of the band edges with spin–orbit coupling (methods run: r²SCAN+SOC) used 4.0 vCPU-minutes.", "A calculation may also rest on runs that weren't added for it."]}}